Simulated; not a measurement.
{"series": "Loss of OtBu from MCl3(OtBu) as a radical, in the gas", "what_changes": "the central atom, M", "about": "These values are gathered from the members' own records, and the series may have further members that aren't given here. A pair of members is compared in the methods that have both. The methods disagree on it if two put it in opposite orders, each by more than any stated margin, and it's otherwise too close to tell if one is within that margin. Signs are counted likewise. A percentage is null where the mean size is within the margin. Agreement between methods doesn't show that they're right.", "quantities": [{"quantity": "the reaction's enthalpy at 298 K, in kJ/mol", "methods_and_checks": [{"for": ["TiCl3(OtBu)", "ZrCl3(OtBu)", "HfCl3(OtBu)", "VCl3(OtBu)"], "about": "Single points, in Gaussian bases, on PBE0-D3(BJ) structures, with shared vibrational and spin–orbit terms. CCSD(T) is in a triple-zeta basis, with MP2's correction to quadruple zeta. A member may never have been made. The check that follows covers only the members that are marked as within it. On 30 measured transition metals' bond enthalpies (nearly all to F, Cl or methyl, and none of them to Zr or Hf), ωB97M-V is off by a mean of 18 kJ/mol (4.8%), and passes the marks that were set beforehand."}, {"for": ["SiCl3(OtBu)", "GeCl3(OtBu)", "SnCl3(OtBu)"], "about": "Single points, in Gaussian bases, on PBE0-D3(BJ) structures, with shared vibrational and spin–orbit terms. CCSD(T) is in a triple-zeta basis, with MP2's correction to quadruple zeta. A member may never have been made. The check that follows covers only the members that are marked as within it. On 36 measured main-group bond enthalpies (nearly all to H, halogens or alkyls, and none of them to Ga or In), ωB97M-V is off by a mean of 10 kJ/mol (3.1%), and passes the marks that were set beforehand."}], "members": [{"member": "TiCl3(OtBu)", "note": "ωB97M-V's reaction energy is 42 kJ/mol below CCSD(T)'s 440 (both electronic), so the main value is unsure.", "ωB97M-V": 386.7, "PBE0-D3(BJ)": 392.9, "r²SCAN-D4": 419.0, "ωB97M(2)": 422.9, "CCSD(T)": 428.7}, {"member": "ZrCl3(OtBu)", "ωB97M-V": 495.8, "PBE0-D3(BJ)": 484.4, "r²SCAN-D4": 483.0, "ωB97M(2)": 506.1, "CCSD(T)": 509.2}, {"member": "HfCl3(OtBu)", "ωB97M-V": 523.1, "PBE0-D3(BJ)": 508.1, "r²SCAN-D4": 506.8, "ωB97M(2)": 534.0, "CCSD(T)": 542.6}, {"member": "VCl3(OtBu)", "note": "ωB97M-V's reaction energy is 41 kJ/mol below CCSD(T)'s 364 (both electronic), so the main value is unsure. The DFT code warned of VCl3 in CCSD(T) (reference not lowest), so that method's value is less sure.", "ωB97M-V": 312.3, "PBE0-D3(BJ)": 317.1, "r²SCAN-D4": 351.1, "ωB97M(2)": 361.5, "CCSD(T)": 353.7}, {"member": "SiCl3(OtBu)", "ωB97M-V": 498.1, "PBE0-D3(BJ)": 466.1, "r²SCAN-D4": 459.4, "ωB97M(2)": 501.3, "CCSD(T)": 502.7}, {"member": "GeCl3(OtBu)", "ωB97M-V": 356.4, "PBE0-D3(BJ)": 339.2, "r²SCAN-D4": 332.0, "ωB97M(2)": 373.4, "CCSD(T)": 376.9}, {"member": "SnCl3(OtBu)", "ωB97M-V": 310.2, "PBE0-D3(BJ)": 291.3, "r²SCAN-D4": 286.1, "ωB97M(2)": 324.0, "CCSD(T)": 324.9}], "agreement": {"margin": 4.0, "all methods": {"on_each_member's_sign": {"agree": 7, "disagree": 0}, "on_each_pair's_order": {"agree": 18, "disagree": 1, "too_close_to_tell": 2}}, "PBE0-D3(BJ) against ωB97M-V": {"on_each_member's_sign": {"agree": 7, "disagree": 0}, "on_each_pair's_order": {"agree": 19, "disagree": 0, "too_close_to_tell": 2}, "mean_difference": -11.9, "mean_absolute_difference_as_percent_of_the_mean_size": 3.7, "mean_absolute_difference_in_changes_between_members_as_percent_of_their_mean_size": 14.6}, "r²SCAN-D4 against ωB97M-V": {"on_each_member's_sign": {"agree": 7, "disagree": 0}, "on_each_pair's_order": {"agree": 18, "disagree": 1, "too_close_to_tell": 2}, "mean_difference": -6.46, "mean_absolute_difference_as_percent_of_the_mean_size": 6.5, "mean_absolute_difference_in_changes_between_members_as_percent_of_their_mean_size": 31.1}, "ωB97M(2) against ωB97M-V": {"on_each_member's_sign": {"agree": 7, "disagree": 0}, "on_each_pair's_order": {"agree": 19, "disagree": 0, "too_close_to_tell": 2}, "mean_difference": 20.1, "mean_absolute_difference_as_percent_of_the_mean_size": 4.9, "mean_absolute_difference_in_changes_between_members_as_percent_of_their_mean_size": 17.0}, "CCSD(T) against ωB97M-V": {"on_each_member's_sign": {"agree": 7, "disagree": 0}, "on_each_pair's_order": {"agree": 19, "disagree": 0, "too_close_to_tell": 2}, "mean_difference": 22.3, "mean_absolute_difference_as_percent_of_the_mean_size": 5.4, "mean_absolute_difference_in_changes_between_members_as_percent_of_their_mean_size": 15.1}}}, {"quantity": "the length of the bond that breaks, in Å", "methods_and_checks": ["Relaxed in PBE0-D3(BJ), in the DFT code. On 33 measured gas-phase bond lengths, PBE0-D3(BJ) is off by a mean of 0.009 Å (0.5%), and passes the marks that were set beforehand."], "members": [{"member": "TiCl3(OtBu)", "PBE0-D3(BJ)": 1.71}, {"member": "ZrCl3(OtBu)", "PBE0-D3(BJ)": 1.856}, {"member": "HfCl3(OtBu)", "PBE0-D3(BJ)": 1.855}, {"member": "VCl3(OtBu)", "PBE0-D3(BJ)": 1.694}, {"member": "SiCl3(OtBu)", "PBE0-D3(BJ)": 1.596}, {"member": "GeCl3(OtBu)", "PBE0-D3(BJ)": 1.729}, {"member": "SnCl3(OtBu)", "PBE0-D3(BJ)": 1.927}]}]}